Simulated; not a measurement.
{"material": "amorphous Ge₃₄Sb₁₃S₃₀Te₂₃", "nominal_atomic_percent": {"Ge": 34.0, "S": 30.0, "Sb": 13.0, "Te": 23.0}, "how_its_cells_were_made": "A learned potential (a NEP) cooled 6 melts of about 100 atoms (starting temperature 1200 K) at 0.7 K/ps, under 0.3 GPa, and another, PET-MAD, annealed them. VASP, in r²SCAN+rVV10 without spin, then relaxed each glass's atoms and volume at 0 K. The melts were cooled under a load, which was chosen to bring six trial glasses near their measured densities. So fast a quench leaves more disorder than a real glass has, and the composition may really crystallise or unmix.", "cells": 6, "density": {"method": "The volume that VASP's r²SCAN+rVV10 gave after the learned potential's quench.", "known_error": "It was about 4% under the measured density in 32 chalcogenide glasses and films.", "g_per_cm3": 4.7}, "thermal_conductivity": {"method": "Calculated by the harmonic theory of Allen and Feldman, in r²SCAN+rVV10 without spin, by our plane-wave PAW DFT code. That relaxed each cell's atoms again at its volume, to 0.003 eV/Å, and found its force constants by perturbation theory, at 300 eV and Γ. They were interpolated to 4×4×4 wavevectors, with the long-ranged forces of the Born charges. Those forces are left out in cell 5, where the filled and empty levels at that k-point, which may be a defect's, lie within 0.5 eV, and the levels there are smeared by 0.05 eV. A mode's diffusivity sums its couplings to the others by the heat flux, and we gave that sum's delta function a Gaussian's standard deviation of 0.41 to 0.44 meV, which is four spacings of the lower half of the modes. The modes have Bose–Einstein statistics, and the structure is frozen at every temperature. Anharmonicity, the long free paths of sound waves, any electrons' heat and a film's interfaces are left out.", "known_error": "It usually reads low, and it failed its check on changes. For about 35 chalcogenide glasses and films at room temperature, it gave a median of about 0.75 of the measured value, and 0.6 to 1.15 for eight in ten. Most bulk selenides read about 0.7, as did Ge₂Sb₂Te₅, the best-measured film, while one laboratory's films and two Te-rich glasses mostly read high. It followed the changes among bulk Ge–Ga–Se glasses, but among like tellurides it did worse than assuming none. Other temperatures are unchecked, and many such glasses soften or crystallise below 600 K.", "numerical_tests": "In tests on about ten chalcogenide cells, another k-point moved the value at 300 K by up to 4%, and the recommended 500 eV by about 1% at most. Leaving out the Born charges' forces lowered it by 2 to 6%. VASP's force constants, with our own sum, gave 7% more in one cell. Twice the atoms moved GeSe₂'s by −1 ± 3%.", "cautions": ["Some of these results are doubtful; see the notes after them."], "at_300_k_w_per_m_k": 0.179, "its_standard_error_over_the_cells": 0.005, "by_cell_at_300_k_w_per_m_k": {"1": 0.201, "2": 0.17, "3": 0.171, "4": 0.177, "5": 0.176, "6": 0.177}, "thermal_diffusivity_at_300_k_mm2_per_s": 0.129, "by_temperature_w_per_m_k": {"100 K": 0.159, "150 K": 0.17, "200 K": 0.175, "250 K": 0.177, "300 K": 0.179, "400 K": 0.18, "500 K": 0.181, "600 K": 0.181}, "notes_on_the_results": {"cautions": ["In cell 3, some interpolated modes away from Γ are imaginary, and are left out."]}}, "minimum_thermal_conductivity": {"method": "Cahill and Pohl's formula, for comparison, with the speeds of sound from Voigt's averages of VASP's r²SCAN+rVV10 elastic constants. For those a learned potential proposed how the ions follow a strain.", "known_error": "It reads high. For about 35 chalcogenides, the value at 300 K was a median 1.3 times the measured one, and 1.1 to 2.1 for eight in ten. Such cells' Young's moduli average about 14% under the measured ones, so the speeds are probably a little low.", "longitudinal_and_transverse_speeds_km_per_s": [2.75, 1.53], "at_300_k_w_per_m_k": 0.34, "at_high_temperature_w_per_m_k": 0.35}, "thermodynamics": {"method": "Our harmonic sums over the same r²SCAN+rVV10 modes of our DFT code, at constant volume.", "known_error": "They weren't checked against measurements. They leave out anharmonicity, expansion, the glass transition and the configurational entropy.", "heat_capacity_j_per_g_k": {"100 K": 0.213, "150 K": 0.255, "200 K": 0.276, "250 K": 0.288, "300 K": 0.295, "400 K": 0.303, "500 K": 0.307, "600 K": 0.309}, "vibrational_entropy_at_300_k_j_per_k_and_mole_of_atoms": 39.8, "zero_point_energy_mev_per_atom": 28.3}, "vibrations": {"method": "Our sums over the same harmonic r²SCAN+rVV10 modes and Allen–Feldman diffusivities of our DFT code, with the cells pooled. A participation ratio is 1 where all atoms share a mode's energy equally.", "known_error": "They weren't checked against measurements. In four cells of various glasses, VASP's wavenumbers agreed within about 5 cm⁻¹ (root mean square). So small a cell describes the lowest band poorly, and overstates a localised mode's participation ratio.", "columns": ["per cent of the modes", "their mean diffusivity in mm²/s", "per cent of the conductivity at 300 K", "their mean participation ratio at Γ", "per cent of the infrared intensity at Γ, by the Born charges of cells 1, 2, 3, 4 and 6"], "by_wavenumber_per_cm": {"0 to 50": [13.8, 0.337, 38.2, 0.36, 2.9], "50 to 100": [25.2, 0.184, 37.9, 0.41, 10.3], "100 to 150": [19.4, 0.093, 14.5, 0.31, 15.2], "150 to 200": [13.8, 0.044, 4.7, 0.18, 10.3], "200 to 250": [8.1, 0.021, 1.3, 0.08, 11.8], "250 to 300": [6.9, 0.033, 1.6, 0.07, 20.3], "300 to 350": [7.6, 0.026, 1.3, 0.07, 18.8], "350 to 400": [4.7, 0.013, 0.4, 0.05, 9.9], "400 to 450": [0.5, 0.002, 0.0, 0.03, 0.6]}}, "dielectric_response": {"method": "Perturbation theory in r²SCAN+rVV10 by our DFT code, on one shifted k-point, with the ions' part from the harmonic modes at Γ. One soft mode can dominate that part in a cell, so these are medians over cells 1, 2, 3, 4 and 6.", "known_error": "These weren't checked against measurements, and defect levels in a quenched cell's gap can inflate them. In 99 chalcogenide cells the electronic constant was a median 6% above that of a method in VASP, and the static one 9%. In cells 1, 2, 3, 4 and 6, the program warned that the k-points may be too few for this response.", "electronic_dielectric_constant": 14.6, "static_dielectric_constant": 33.1, "mean_born_charges_e": {"Ge": 2.23, "S": -2.36, "Sb": 2.53, "Te": -1.93}}, "run_times": ["r²SCAN+rVV10 relaxation, perturbation theory with a field and Allen–Feldman sums in our DFT code, 5 runs (96 to 101 atoms): 488 to 905 s each on 16 vCPUs (AMD EPYC).", "r²SCAN+rVV10 relaxation, perturbation theory and Allen–Feldman sums in our DFT code (99 atoms): 704 s on 16 vCPUs (AMD EPYC)."]}